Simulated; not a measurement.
{"formula": "Ta3CrAl2C2", "space_group": "P3m1", "property": "optical response and colour of a metal", "method": {"name": "r²SCAN", "program": "dft", "known_error": "In our tests on 21 metals, its reflectance near 633 nm missed the measured one by 4 percentage points in the median, but by 19 to 28 in copper, TiN and AuAl₂, and in an earlier test by 38 in VN."}, "notes": ["The spectrum is that of independent particles, without local fields or spin–orbit coupling. The free electrons' damping isn't calculated, but taken as 0.1 eV. The transitions between bands are smeared by 0.1 eV, and their lifetimes, which would smooth peaks and dips, are left out.", "A reflectance is a flat surface's at normal incidence, and the colour is that of its mirror reflection in daylight. They and ε are means over polarisations. The film is free-standing and has that mean ε, and the sunlight is AM1.5G. The sphere is far smaller than the wavelength, and a value for a range is a mean over photon energy. The dip is the lowest clear local minimum from 390 to 750 nm, and its place is only rough.", "These are the figures of the magnetic order that is given, and can change much with that order. The plasma energy and colour can be far off if the moments are false.", "The lowest plasmon is taken as the first energy at which ε₁ rises through zero with an ε₂ under 2, or under 5 if that zero is sharp. The strongest peak of energy loss can lie far higher. Over 8 eV ε₁ often grazes zero, so the plasmon can be many eV wide, and another zero could have counted. Its energy hasn't been tested against measurement.", "The remaining notes are on the crystal's structure and ground state.", "r²SCAN puts the magnetic metals Cr, Fe and Co too low in energy beside many of their compounds, so one that has been made can seem unstable, most of all where that element is among its competing phases.", "r²SCAN can give a metal moments that are too large, or that the real one lacks, and can choose the wrong order."], "caution": "The crystal's structure or ground state is in some doubt; see the notes after the results.", "structure": {"cell": {"a": 3.053, "c": 13.705}, "sites": [["Ta", "1a", 0, 0, 0], ["Ta", "1a", 0, 0, 0.3268], ["Ta", "1b", "1/3", "2/3", 0.5109], ["Cr", "1b", "1/3", "2/3", 0.8334], ["Al", "1a", 0, 0, 0.6755], ["Al", "1b", "1/3", "2/3", 0.1629], ["C", "1c", "2/3", "1/3", 0.4193], ["C", "1c", "2/3", "1/3", 0.9034]], "relaxed_in": "r²SCAN", "starting_structure": "a calculated one from the Open Quantum Materials Database"}, "values": {"unscreened_plasma_energy_of_free_electrons_eV": 3.53, "least_unscreened_plasma_energy_over_polarisations_eV": 1.82, "polarisation_of_plasmon_and_onset": "across c", "lowest_plasmon_eV": 20.58, "interband_onset_eV": null, "reflectance_percent": {"450 nm": 43, "550 nm": 47, "633 nm": 51, "650 nm": 52}, "permittivity_at_633_nm": {"ε1": 3.9, "ε2": 20}, "dip_in_reflectance": {"wavelength_nm": 480, "reflectance_percent": 43}, "interband_ε2": {"0.5 eV": 50, "0.75 eV": 37, "1 eV": 31, "1.25 eV": 22, "1.5 eV": 22, "2 eV": 19, "3 eV": 15, "5 eV": 12}, "colour_CIELAB": {"L*": 75, "a*": 2, "b*": 5, "C*": 5}, "sunlight_absorbed_by_an_opaque_piece_percent": 47, "daylight_through_a_10_nm_film_percent": 27, "width_of_hyperbolic_range_eV": 0.0, "absorption_of_a_small_sphere_in_water_um2_per_um3": {"400 to 700 nm": 13, "700 to 1350 nm": 5.0}, "mean_interband_ε2_from_800_to_2500_nm": 31}, "ground_state": {"method": "r²SCAN", "program": "dft", "energy_above_hull_meV_per_atom": 99, "magnetic_order": "ferromagnetic", "kind_of_order_is_decided_in_this_method": false}, "notes_on_the_results": {"notes": ["The free electrons' plasma energy is 3.53 eV (4.1 across c and 1.8 along c). The plasmon is given for light polarised across c, where the crystal conducts best. That polarisation's ε₁ first rises through zero at 1.31 eV, but with an ε₂ of 24 that is too damped to count as a plasmon. The lowest zero that is sharp, or has little loss, is the plasmon at 20.58 eV.", "For light polarised across c, the ε₂ of the transitions between bands is already over 1 at 0.3 eV, the lowest energy that is looked at, so no onset is given. A clear window, in which it stays under 1 just above the plasmon, is looked for only where the plasmon lies under 5 eV.", "The absorption of a small sphere of it in water has no strong, clear peak between 0.5 and 5 eV, but rises to 40 μm² per μm³ by 5 eV. The sphere's plasmon needs ε₁ near −3.5 and a small ε₂.", "From 0.3 eV, the lowest energy that is looked at, to 1.31 eV, ε₁ is negative for one polarisation and positive for another, and that is the widest of several such stretches. But to count as hyperbolic it has to be larger in size than ε₂ in both, and no such range is 0.05 eV wide. Within that stretch it comes nearest at 0.50 eV, where ε is −29 + 70i across c and 16 + 39i along c.", "The remaining notes are on the crystal's structure and ground state.", "The magnetic order is undecided, since the lowest states are too close to rank with confidence."]}, "run_times": {"this_property": ["r²SCAN single point with independent-particle optics (8 atoms, 1,024 k-points, 91 bands, k·p interpolation between the k-points, spin-polarised): 53 s on 16 vCPUs (AMD EPYC)."]}}